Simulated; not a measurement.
{"formula": "GeSi", "crystal": "ordered SiGe", "space_group": "F-43m", "property": "how much a point defect lowers the lattice thermal conductivity", "of": {"defect": "Ni on Ge's site", "site": "4a (0, 0, 0)", "charge": 0, "unpaired_electrons": 0, "guest's_distance_from_that_site_in_r²SCAN_Å": 0.17, "masses_amu": {"Ni": 58.7, "Ge": 72.6}, "1e20_per_cm3_as_percent_of_the_atoms": 0.21}, "series": ["Defects on Ge's site in ordered SiGe, at a charge of 0, as scatterers of heat", "Ni on Ge's site in ordered SiGe, at each charge, as a scatterer of heat", "Ni on Ge's site in different crystals, at a charge of 0, as a scatterer of heat"], "method": {"programs": "VASP 6.6.1 for the forces, phono3py 4.13 for three-phonon scattering and the Boltzmann equation, FourPhonon 1.3 for four-phonon scattering, and our own scripts for the sum over the three lowest branches, isotope scattering (by Tamura's formula), relaxations, force constants and T-matrix", "steps": ["The defect's spin and starting structure were taken from a separate search of ours in VASP, among several structures. By that search's energies in r²SCAN, set against HSE06's band edges, this is its stable charge for Fermi levels from 0 to 0.5 eV above the valence-band top, in a gap of 1.09 eV.", "It was relaxed in r²SCAN in supercells of 64 and 216 sites, and from r²SCAN's structure in HSE06 and in PBEsol in 64, each at that method's own lattice constants. Since one k-point can distort a defect in the small supercell, r²SCAN relaxed it there with 4 symmetric ones, and the force that one alone then leaves was taken out of the other two methods' relaxations. Its distances and stretching constants are given for the large supercell in r²SCAN, and for the small one in the other two.", "In each of those, force constants were calculated for the guest and its first neighbours, and for any far-moved or spin-bearing atoms and their neighbours, by moves of ±0.02 Å, with symmetry used for equivalent atoms. In r²SCAN's small supercell that was done for the nearest 17 atoms, out to about the second neighbours, and every method takes the outer ones' part from there. HSE06 and PBEsol take the change from the small supercell to the large one from r²SCAN. Further out, to about 11 Å, the change in the force constants comes from the defect's strain and the pure crystal's third-order constants.", "Each phonon's rate of scattering is the T-matrix's, which holds to all orders for one defect in an endless crystal (after Mingo and others, 2010). It's averaged over the defect's orientations, multiplied by the concentration, and added to the phonon's other rates. A rate that is given for a frequency is a weighted mean over the phonons within about 12% of it, each scaled to it as the fourth power (or within about 20% and as the square, for the pure crystal's). So near a sharp resonance it can be far from the rate at that very frequency. Mass and bonds interfere, so their separate parts don't add up to the whole. A resonance here is a frequency at which one scattering channel's phase shift rises through an odd multiple of π/2, where that channel scatters as strongly as it can. It may be sharp or very broad, and is counted only if the shift goes on by at least 0.1π before it falls back. The shifts are found with the crystal's spectrum smoothed over about 0.2% of its highest frequency, so a resonance that needs a sharper feature of that spectrum, such as a flat band's edge, isn't counted. In 200 tests on coarser grids of frequencies and wavevectors, 96% gave the same result within 3%. In the others the lowest resonance moved by up to 60%, or was found on only one grid.", "The pure crystal was relaxed in each method, at 0 K and with no thermal expansion. HSE06's was relaxed in r²SCAN with the hybrid's change in the forces and stress added, as found in a supercell of 64 atoms.", "Its harmonic force constants come from moving each atom by ±0.02 Å, in r²SCAN in a supercell of 216 atoms. HSE06's and PBEsol's are those, plus the method's own difference from r²SCAN in 64 atoms. Each supercell has one k-point, away from Γ, and a cutoff of 420 eV. The host's Ge has its d shell in the PAW core. The dipoles' long-range part has VASP's Born charges in PBEsol, and the electronic permittivity in r²SCAN from our DFT code.", "Its third- and fourth-order constants were fitted to the forces in small, randomly shaken supercells, in r²SCAN and in PBEsol. HSE06 has no fit of its own. It takes r²SCAN's, with the third order multiplied by 1.01, the ratio of the two methods' cubic forces in one shaken supercell.", "The conductivity is the lattice's alone, with three-phonon, four-phonon and natural isotope scattering, and is a mean over directions unless one is named. Relaxation times were summed over a mesh of 29,791 wavevectors, except in the three lowest branches, which our own script summed over 6,000 distinct ones that crowd towards Γ. There the three- and four-phonon rates are interpolated, with the three-phonon ones near Γ calculated on meshes two and four times as fine. For longer waves than were calculated, both are taken to fall as the square of the frequency. What the full solution of the Boltzmann equation adds to the relaxation times' result was taken from a mesh of 9,261 wavevectors, and the tunnelling between branches was added."], "known_error": "This method missed our pass mark against measurements at 300 K. For 11 impurities that give few free carriers, r²SCAN's added thermal resistivity is typically off by a factor of 1.6, either way, where the mark was 1.5. The worst three are off by 2.5 to 3, and the conductivity itself typically by 22%. Of 21 pairs of their samples that differ clearly, 15 are in the right order. A twelfth impurity gave no result. The change in the force constants is cut off beyond the nearest atoms, in every method alike. Against r²SCAN's own forces for a frozen sound wave, on ten dopants, that put the bonds' part of the scattering off by about 10% in the middle of the acoustic band, and by a typical factor of 1.5 (2.7 at worst) at the lowest frequencies tested, either way. Against published calculations of 12 defects, r²SCAN's added resistivity is within 40% for nine. For three shallow dopants it's about two to four times smaller than theirs, which we haven't explained."}, "results": {"r²SCAN": {"mean_conductivity_at_300_K_W_per_m_K": {"pure": 128, "1e17 per cm³": 124, "1e18 per cm³": 107, "1e19 per cm³": 68.9, "1e20 per cm³": 26.9, "1e21 per cm³": 7.33}, "defects_per_cm3_that_lower_it_by": {"a tenth": 4.5e+17, "half": 1.3e+19}, "with_1e20_defects_per_cm3": {"fall_at_300_K_percent": 79, "added_thermal_resistivity_at_300_K_m_K_per_kW": 29, "conductivity_at_300_K_with_part_of_the_scattering_W_per_m_K": {"the change of mass alone": 121, "the change of the bonds alone": 26.9}, "other_conductivities_W_per_m_K": {"at 200 K": {"pure": 194, "with_defects": 33.6}, "at 400 K": {"pure": 95.0, "with_defects": 23.3}, "at 600 K": {"pure": 61.1, "with_defects": 18.8}, "with boundaries that limit free paths to 20 nm, at 300 K": {"pure": 10.5, "with_defects": 7.17}, "with boundaries that limit free paths to 100 nm, at 300 K": {"pure": 29.5, "with_defects": 13.1}, "with boundaries that limit free paths to 1000 nm, at 300 K": {"pure": 73.1, "with_defects": 18.1}}, "below_which_half_of_the_heat_is_carried_by_relaxation_times_at_300_K": {"frequency_THz": {"pure": 2.1}, "free_path_nm": {"pure": 780}}, "mean_scattering_rates_of_phonons_at_300_K_per_ns": {"0.5 THz": {"by_the_defects": 1.3, "by_their_mass_alone": 0.00036, "by_their_bonds_alone": 1.3, "in_the_pure_crystal": 0.74}, "1 THz": {"by_the_defects": 170, "by_their_mass_alone": 0.006, "by_their_bonds_alone": 170, "in_the_pure_crystal": 1.9}, "1.5 THz": {"by_the_defects": 150, "by_their_mass_alone": 0.035, "by_their_bonds_alone": 150, "in_the_pure_crystal": 2.6}, "2 THz": {"by_the_defects": 130, "by_their_mass_alone": 0.14, "by_their_bonds_alone": 120, "in_the_pure_crystal": 4.0}, "3 THz": {"by_the_defects": 76, "by_their_mass_alone": 1.9, "by_their_bonds_alone": 79, "in_the_pure_crystal": 22}, "4 THz": {"by_the_defects": 91, "by_their_mass_alone": 4.5, "by_their_bonds_alone": 88, "in_the_pure_crystal": 33}}}, "lowest_resonance": {"frequency_THz": 1.2}, "the_guest's_neighbours": [{"to": "2 Si", "distance_Å": 2.22, "stretching_constant_eV_per_Å2": 7.9}, {"to": "2 Si", "distance_Å": 2.24, "stretching_constant_eV_per_Å2": 6.2}], "Ge's_neighbours_in_the_pure_crystal": [{"to": "4 Si", "distance_Å": 2.4, "stretching_constant_eV_per_Å2": 7.3}], "principal_stiffnesses_against_moving_that_atom_alone_eV_per_Å2": {"Ni": [10.1, 10.1, 16.0], "Ge in the pure crystal": [12.7, 12.7, 12.7]}}, "HSE06": {"no_result": "Set in the endless crystal, the defect's force constants in HSE06 leave one distortion unstable, though the supercell showed no clear instability. So it lies too near an instability for harmonic scattering rates."}, "PBEsol": {"no_result": "By the symmetry of its structure in PBEsol, some of the guest's principal stiffnesses should be equal, but they came out 48% apart. So the force constants that PBEsol takes from r²SCAN don't fit that structure, and no values are given."}}, "agreement": "Fewer than two methods gave a result, so there's nothing to compare.", "structure": {"host": {"cell_in_Å": {"r²SCAN": {"a": 5.553}, "HSE06": {"a": 5.546}, "PBEsol": {"a": 5.56}}, "sites_in_r²SCAN": [["Ge", "4a", 0.0, 0.0, 0.0], ["Si", "4c", 0.25, 0.25, 0.25]], "starting_structure": "a calculated one from the Materials Project"}, "the_guest's_place_in_r²SCAN_as_fractions_of_the_cell": [0.97, 0.996, 0.004], "nearby_atoms_in_r²SCAN_in_Å_from_the_guest_with_x_along_a_and_y_in_the_plane_of_a_and_b": [["Ni", 0.0, 0.0, 0.0], ["Si", -0.98, 1.4, -1.4], ["Si", -1.09, -1.37, 1.37], ["Si", 1.41, 1.29, 1.17], ["Si", 1.41, -1.17, -1.29], ["Ge", -2.53, 0.04, -2.75], ["Ge", -2.53, 2.75, -0.04], ["Ge", -2.58, -0.03, 2.74], ["Ge", -2.58, -2.74, 0.03], ["Ge", 0.15, -2.7, -2.74], ["Ge", 0.15, 2.74, 2.69], ["Ge", 2.86, 0.02, 2.68], ["Ge", 2.86, -2.69, -0.02], ["Ge", 0.14, -2.81, 2.81], ["Ge", 2.89, 0.03, -2.77], ["Ge", 2.9, 2.77, -0.03], ["Ge", 0.18, 2.86, -2.86]]}, "notes": {"on all the methods": ["These values are for this defect alone, spread at random, with no clusters or precipitates. The higher concentrations may be far more than the crystal can dissolve.", "Spin–orbit coupling is left out.", "In r²SCAN, the added resistivity at 1e20 per cm³ changes by 1.4% without the finest mesh of wavevectors, by relaxation times, and by 9.1% if the second neighbours' own force constants come from the strain alone.", "The real material's atoms are disordered, which scatters phonons strongly. This ordered model conducts much better, so a defect lowers its conductivity by a larger share.", "The pure crystal's own force constants and scattering rates were calculated once beforehand, in 105 core-hours, which the runs below leave out."]}, "run_times": ["r²SCAN relaxation in VASP, 11 runs (64 to 216 atoms): 350 to 3,978 s each on 32 vCPUs (AMD EPYC, Intel Xeon).", "r²SCAN relaxation in VASP, 2 runs (64 atoms): 268 to 499 s each on 16 vCPUs (AMD EPYC).", "r²SCAN force constants in VASP, 3 runs (64 atoms): 336 to 2,080 s each on 16 vCPUs (AMD EPYC, Intel Xeon).", "the change in the force constants, and the supercell's stability, 6 runs: 1 to 2 s each on 4 vCPUs (AMD EPYC).", "r²SCAN force constants in VASP, 4 runs (216 atoms): 3,244 to 5,798 s each on 32 vCPUs (AMD EPYC, Intel Xeon).", "the T-matrix, and the Boltzmann equation in phono3py, 2 runs: 311 to 462 s each on 16 vCPUs (AMD EPYC, Intel Xeon).", "the scattering's phase shifts, for any resonances, 2 runs: 87 to 118 s each on 16 vCPUs (AMD EPYC, Intel Xeon).", "HSE06 relaxation in VASP, 9 runs (64 atoms): 858 to 2,226 s each on 16 vCPUs (AMD EPYC, Intel Xeon).", "HSE06 force constants in VASP, 2 runs (64 atoms): 6,768 to 6,897 s each on 16 vCPUs (Intel Xeon).", "the T-matrix, and the Boltzmann equation in phono3py, with no result: 33 s on 16 vCPUs (AMD EPYC).", "PBEsol relaxation in VASP, 2 runs (64 atoms): 71 to 134 s each on 16 vCPUs (AMD EPYC).", "PBEsol force constants in VASP, 2 runs (64 atoms): 186 to 262 s each on 16 vCPUs (AMD EPYC, Intel Xeon)."]}